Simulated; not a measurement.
{"formula": "Ca4Cu3Ag", "space_group": "Pmm2", "property": "relaxed structure and formation energy", "method": {"name": "r²SCAN", "program": "dft", "known_error": "On alloys and other crystals with few anions or none in our tests, it missed measured formation enthalpies by 0.05 eV per atom and volumes by 1.5% on average. Its competing phases and elements may have used any of our builds. Put on one zero, their energies agreed within 0.13 meV per atom in nine of ten, but about one magnetic run in fifty ended in another state."}, "notes": ["A learned potential took the relaxation's first steps, and DFT finished it. No distortion of lower symmetry was looked for, except any that an order of spins or orbitals brings, so the crystal may be unstable against one.", "The hull is built from a list of measured and predicted phases of these elements, in the same method. Most of those were relaxed by a learned potential and then loosely by DFT, which in a few left the potential's cell as it was.", "In our tests the cohesive energies of 22 transition metals missed by 0.4 eV per atom on average, and a compound carries its elements' errors in proportion.", "The states at the Fermi level are averaged over about 0.1 eV.", "A label such as Ca1 counts that element's sites, in the structure's order.", "The formation energy is relative to fcc Ca, fcc Cu and fcc Ag.", "Our list of phases has no other structure of this formula, so none was compared."], "structure": {"cell": {"a": 4.194, "b": 4.298, "c": 10.853}, "sites": [["Ca", "1a", 0, 0, 0], ["Ca", "1b", 0, 0.5, 0.2923], ["Ca", "1c", 0.5, 0, 0.5043], ["Ca", "1d", 0.5, 0.5, 0.7805], ["Cu", "1a", 0, 0, 0.6986], ["Cu", "1b", 0, 0.5, 0.5878], ["Cu", "1c", 0.5, 0, 0.2147], ["Ag", "1d", 0.5, 0.5, 0.0787]], "relaxed_in": "r²SCAN", "before_relaxation": {"source": "a calculated one from the Alexandria database", "space_group": "Pmm2", "cell": {"a": 4.203, "b": 4.311, "c": 10.992}, "sites": [["Ca", "1a", 0, 0, 0], ["Ca", "1b", 0, 0.5, 0.2916], ["Ca", "1c", 0.5, 0, 0.504], ["Ca", "1d", 0.5, 0.5, 0.7807], ["Cu", "1a", 0, 0, 0.7027], ["Cu", "1b", 0, 0.5, 0.5841], ["Cu", "1c", 0.5, 0, 0.2179], ["Ag", "1d", 0.5, 0.5, 0.0759]]}}, "values": {"formation_energy_eV_per_atom": -0.146, "energy_above_hull_meV_per_atom": 13, "cohesive_energy_eV_per_atom": 3.01, "band_gap_eV": 0.0, "states_at_fermi_level_per_eV_per_atom": 0.53, "unenhanced_sommerfeld_coefficient_mJ_per_K2_per_mol_of_atoms": 1.25, "density_g_per_cm3": 3.89, "volume_Å3_per_atom": 24.46, "magnetic_order": "none", "dimensions_of_bonding": 3, "is_polar": true, "nearest_neighbours_Å": {"Cu–Cu": 2.46, "Cu–Ag": 2.61, "Ca–Cu": 2.96, "Ca–Ag": 3.12}, "neighbours": {"Ca1": "4 Ag at 3.12 Å, 3 Cu (2 at 3.13 and 1 at 3.27 Å) and 6 Ca at 3.83 Å", "Ca2": "5 Cu (4 at 3.12 and 1 at 3.21 Å), 2 Ag at 3.13 Å and 6 Ca (4 at 3.78 and 2 at 3.83 Å)", "Ca3": "7 Cu (2 at 2.97 and 5 at 3.14 Å) and 6 Ca (2 at 3.69 and 4 at 3.78 Å)", "Ca4": "6 Cu (2 at 2.96 and 4 at 3.13 Å), 1 Ag at 3.24 Å and 6 Ca (2 at 3.69 and 4 at 3.83 Å)", "Cu1 and Cu2": "2 Cu at 2.46 Å (122° apart) and 7 Ca at 2.96 to 3.27 Å", "Cu3": "2 Ag at 2.61 Å (111° apart) and 7 Ca (4 at 3.12, 2 at 3.13 and 1 at 3.14 Å)", "Ag": "2 Cu at 2.61 Å (111° apart) and 7 Ca (4 at 3.12, 2 at 3.13 and 1 at 3.24 Å)"}, "lowest_mixture_of_other_formulas": [{"formula": "CaCu", "space_group": "P2_1/m", "share_of_atoms": 0.542, "formation_energy_eV_per_atom": -0.108, "structure_is_from": "the Materials Project"}, {"formula": "Ca5Ag3", "space_group": "I4/mcm", "share_of_atoms": 0.333, "formation_energy_eV_per_atom": -0.257, "structure_is_from": "the Materials Project"}, {"formula": "CaCu5", "space_group": "P6/mmm", "share_of_atoms": 0.125, "formation_energy_eV_per_atom": -0.115, "structure_is_from": "the Materials Project"}], "energy_above_that_mixture_meV_per_atom": 13}, "notes_on_the_results": {"notes": ["The relaxed crystal is itself among the listed phases, one from Alexandria.", "No lower state came from starting with parallel or opposed spins."]}, "run_times": {"relaxation_and_ground_state": ["The learned potential PET-MAD, first guess at the structure, which DFT may not use (8 atoms): 12 s on 4 vCPUs (AMD EPYC).", "r²SCAN single point, 13 runs (8 atoms): from 15 s (160 k-points, light settings) to 58 s (160 k-points, spin-polarised, light settings) on 4 vCPUs (AMD EPYC), summing to 8.3 min.", "r²SCAN relaxation, 2 runs (8 atoms): 15 s (196 k-points, 5 steps) and 22 s (432 k-points, 4 steps) on 16 vCPUs (AMD EPYC).", "r²SCAN single point with band energies (8 atoms, 240 k-points, bands at 219 k-points): 12 s on 16 vCPUs (AMD EPYC).", "Together these used 47 vCPU-minutes."]}}